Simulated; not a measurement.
{"formula": "K4V2O5S2", "space_group": "C2/m", "property": "refractive index and optical absorption", "method": {"name": "r²SCAN by independent particles, moved to HSE06's gap, without excitons, local fields, phonons or spin–orbit coupling", "program": "dft", "known_error": "In our tests on 54 crystals with direct gaps over 1.2 eV, it missed the refractive index measured below the gap by 3% on average, while Abbe numbers were about a quarter too high, and absorption near the edge was often only half the measured."}, "notes": ["The onsets share the error of HSE06's gap. In our tests on 25 oxides of early transition metals to which it gave 2 to 4 eV, HSE06 missed the measured gap, mostly an edge of absorption, by 0.4 eV on average, and was usually too wide.", "Coordinates of k are in the reciprocal axes of the conventional cell.", "The remaining notes are on the crystal's structure and ground state.", "The gap in r²SCAN is typically 20 to 30% too narrow, by our tests."], "structure": {"cell": {"a": 12.017, "b": 6.153, "c": 7.562, "beta": 105.25}, "sites": [["K", "2a", 0, 0, 0], ["K", "2c", 0, 0, 0.5], ["K", "4i", 0.2951, 0, 0.3183], ["V", "4i", 0.3841, 0, 0.7928], ["O", "2b", 0, 0.5, 0], ["O", "8j", 0.1049, 0.278, 0.3273], ["S", "4i", 0.2157, 0, 0.8463]], "relaxed_in": "r²SCAN", "starting_structure": "a calculated one, made by putting other elements into a structure from the Materials Project or the Crystallography Open Database and relaxing it with the learned potential PET-OMat"}, "values": {"refractive_index_at_long_wavelengths": 1.92, "electronic_permittivity": 3.68, "refractive_index_at_589_nm": 2.02, "refractive_index_at_589_nm_by_polarisation": {"nearly perpendicular to the ab plane": 1.86, "along b": 1.92, "at 8° from a": 2.26}, "birefringence_at_long_wavelengths": 0.28, "birefringence_at_589_nm": 0.395, "abbe_number": 9.9, "onset_of_direct_absorption_at_1_per_μm_eV": 2.99, "onset_above_band_gap_eV": 0.2, "onset_of_direct_absorption_at_10_per_μm_eV": 3.28, "direct_absorption_at_589_nm_per_μm": 0, "efficiency_of_an_ideal_solar_cell_0.5_μm_thick_by_direct_absorption_percent": 4.4}, "ground_state": {"method": "r²SCAN", "program": "dft", "energy_above_hull_meV_per_atom": 10, "magnetic_order": "none"}, "notes_on_the_results": {"notes": ["Every transition is moved up by 0.81 eV, which makes the least direct gap 2.94 eV, as in HSE06. The band gap in HSE06 is 2.79 eV, and without phonons nothing is absorbed between the two.", "The transition across r²SCAN's least direct gap, at the zone-boundary point k = (1, 0, 0), is forbidden or nearly so: its Kane energy 2|p|²/m is under 0.01 eV. The first transition at that point whose mean Kane energy is 1 eV or more lies 2.44 eV higher.", "Some polarisation reaches 1 per μm at 2.97 eV, and each has done so by 3.39 eV. But they don't all reach it at once until 3.56 eV.", "Up to 10 eV, the mean ε₂, smoothed by 0.1 eV, has 7 peaks, of which the lowest in energy and the most prominent are 2.9 at 3.5 eV, 4.5 at 5.9 eV, 5.7 at 6.8 eV and 4.3 at 8.7 eV.", "Sunlight (AM1.5G) offers 3.2 mA/cm² above the band gap of 2.79 eV, of which a film 500 nm thick on a mirror, with no reflection at its front, absorbs 1.9 by direct transitions. With only the radiative loss of a perfect absorber with that gap, a film's efficiency would be 4.4%."]}, "run_times": {"this_property": ["HSE06 single point with band energies (13 atoms, 36 k-points, bands at 3 k-points): 18 s on 16 vCPUs (Intel Xeon).", "r²SCAN single point with independent-particle optics (13 atoms, 72 k-points, 36-point k-mesh for the optics, 114 bands, k·p interpolation between the k-points): 80 s on 4 vCPUs (Intel Xeon).", "r²SCAN single point with independent-particle optics (13 atoms, 72 k-points, 1 k-point for the optics, 32 empty bands): 32 s on 4 vCPUs (Intel Xeon).", "Together these used 12 vCPU-minutes."]}}